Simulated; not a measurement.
{"series": "A free film of α-PbO₂-type (Pbcn) SnO2 with (100) faces, 6 layers of cations thick, at its crystal's own lattice, with both faces ended alike", "what_changes": "the ending", "about": "These values are gathered from the members' own records, and the series may have further members that aren't given here. A pair of members is compared in the methods that have both. The methods disagree on it if two put it in opposite orders, each by more than any stated margin, and it's otherwise too close to tell if one is within that margin. Signs are counted likewise. A percentage is null where the mean size is within the margin. Agreement between methods doesn't show that they're right.", "quantities": [{"quantity": "the film's gap, in eV", "methods_and_checks": [{"for": ["bare"], "about": "Single points, in VASP unless another code is named, on r²SCAN+rVV10 structures that the learned potential PET-MAD searched, at 0 K with static nuclei. One-shot HSE06 is HSE06's energy and levels on r²SCAN+rVV10's orbitals, without self-consistency. The crystals' ionisation energies in HSE06, one-shot or self-consistent, against 9 from photoemission on oxides and GaN: 7% off on average (our mark is 10%), and 3 are too large in size; the changes between them are 71% off (mark 50%), and 24 of 27 go the right way. This missed our marks. A search with twice the effort, from another seed, found a lower form, by over 0.02 J/m², in 0 of 40 bare films that keep their phase. The largest gain was 0.00 J/m², or 0% of their mean surface energy. The records give the forms so found, but a film with no such start may have missed as much. One-shot gaps are wider than self-consistent ones by 10% in TiO2, 32% in CeO2, and within 5% of them in our other compounds that had both."}, {"for": ["2 × (HF taken up) on each face"], "about": "Single points, in VASP unless another code is named, on r²SCAN+rVV10 structures that the learned potential PET-MAD searched, at 0 K with static nuclei. One-shot HSE06 is HSE06's energy and levels on r²SCAN+rVV10's orbitals, without self-consistency. The crystals' ionisation energies in HSE06, one-shot or self-consistent, against 9 from photoemission on oxides and GaN: 7% off on average (our mark is 10%), and 3 are too large in size; the changes between them are 71% off (mark 50%), and 24 of 27 go the right way. This missed our marks. A search with twice the effort, from another seed, found a lower form, by over 0.02 J/m², in 3 of 34 films with an ending or moved ions that keep their phase. The largest gain was 0.09 J/m², or 8% of their mean surface energy. The records give the forms so found, but a film with no such start may have missed as much. With hydrogen on the faces, the levels depend on which of several nearly tied arrangements is lowest. In 33 of our first 94 watered films with several forms, those within 0.1 eV of each other differed by over 0.5 eV in the vacuum's step, and by up to 1.9 eV, or 30% of an ionisation energy. One-shot gaps are wider than self-consistent ones by 10% in TiO2, 32% in CeO2, and within 5% of them in our other compounds that had both."}], "members": [{"member": "bare", "r²SCAN+rVV10": 1.68, "one-shot HSE06": 2.71}, {"member": "2 × (HF taken up) on each face", "r²SCAN+rVV10": 2.55, "one-shot HSE06": 3.62}], "agreement": {"margin": 0.05, "one-shot HSE06 against r²SCAN+rVV10": {"on_each_member's_sign": {"agree": 2, "disagree": 0}, "on_each_pair's_order": {"agree": 1, "disagree": 0}, "mean_difference": 1.05, "mean_absolute_difference_as_percent_of_the_mean_size": 49.6, "mean_absolute_difference_in_changes_between_members_as_percent_of_their_mean_size": 4.6}}}, {"quantity": "the crystal's ionisation energy through the film's faces, as their mean, in eV", "methods_and_checks": [{"for": ["bare"], "about": "Single points, in VASP unless another code is named, on r²SCAN+rVV10 structures that the learned potential PET-MAD searched, at 0 K with static nuclei. One-shot HSE06 is HSE06's energy and levels on r²SCAN+rVV10's orbitals, without self-consistency. The crystals' ionisation energies in HSE06, one-shot or self-consistent, against 9 from photoemission on oxides and GaN: 7% off on average (our mark is 10%), and 3 are too large in size; the changes between them are 71% off (mark 50%), and 24 of 27 go the right way. This missed our marks. A search with twice the effort, from another seed, found a lower form, by over 0.02 J/m², in 0 of 40 bare films that keep their phase. The largest gain was 0.00 J/m², or 0% of their mean surface energy. The records give the forms so found, but a film with no such start may have missed as much. One-shot gaps are wider than self-consistent ones by 10% in TiO2, 32% in CeO2, and within 5% of them in our other compounds that had both."}, {"for": ["2 × (HF taken up) on each face"], "about": "Single points, in VASP unless another code is named, on r²SCAN+rVV10 structures that the learned potential PET-MAD searched, at 0 K with static nuclei. One-shot HSE06 is HSE06's energy and levels on r²SCAN+rVV10's orbitals, without self-consistency. The crystals' ionisation energies in HSE06, one-shot or self-consistent, against 9 from photoemission on oxides and GaN: 7% off on average (our mark is 10%), and 3 are too large in size; the changes between them are 71% off (mark 50%), and 24 of 27 go the right way. This missed our marks. A search with twice the effort, from another seed, found a lower form, by over 0.02 J/m², in 3 of 34 films with an ending or moved ions that keep their phase. The largest gain was 0.09 J/m², or 8% of their mean surface energy. The records give the forms so found, but a film with no such start may have missed as much. With hydrogen on the faces, the levels depend on which of several nearly tied arrangements is lowest. In 33 of our first 94 watered films with several forms, those within 0.1 eV of each other differed by over 0.5 eV in the vacuum's step, and by up to 1.9 eV, or 30% of an ionisation energy. One-shot gaps are wider than self-consistent ones by 10% in TiO2, 32% in CeO2, and within 5% of them in our other compounds that had both."}], "members": [{"member": "bare", "r²SCAN+rVV10": 8.93, "one-shot HSE06": 9.78}, {"member": "2 × (HF taken up) on each face", "r²SCAN+rVV10": 8.63, "one-shot HSE06": 9.49}], "agreement": {"margin": 0.05, "one-shot HSE06 against r²SCAN+rVV10": {"on_each_member's_sign": {"agree": 2, "disagree": 0}, "on_each_pair's_order": {"agree": 1, "disagree": 0}, "mean_difference": 0.855, "mean_absolute_difference_as_percent_of_the_mean_size": 9.7, "mean_absolute_difference_in_changes_between_members_as_percent_of_their_mean_size": 3.3}}}, {"quantity": "the mean surface stress, in N/m", "methods_and_checks": [{"for": ["bare"], "about": "Single points, in VASP unless another code is named, on r²SCAN+rVV10 structures that the learned potential PET-MAD searched, at 0 K with static nuclei. One-shot HSE06 is HSE06's energy and levels on r²SCAN+rVV10's orbitals, without self-consistency. It hasn't been checked against measurements. A search with twice the effort, from another seed, found a lower form, by over 0.02 J/m², in 0 of 40 bare films that keep their phase. The largest gain was 0.00 J/m², or 0% of their mean surface energy. The records give the forms so found, but a film with no such start may have missed as much."}, {"for": ["2 × (HF taken up) on each face"], "about": "Single points, in VASP unless another code is named, on r²SCAN+rVV10 structures that the learned potential PET-MAD searched, at 0 K with static nuclei. One-shot HSE06 is HSE06's energy and levels on r²SCAN+rVV10's orbitals, without self-consistency. It hasn't been checked against measurements. A search with twice the effort, from another seed, found a lower form, by over 0.02 J/m², in 3 of 34 films with an ending or moved ions that keep their phase. The largest gain was 0.09 J/m², or 8% of their mean surface energy. The records give the forms so found, but a film with no such start may have missed as much."}], "members": [{"member": "bare", "r²SCAN+rVV10": -1.87}, {"member": "2 × (HF taken up) on each face", "r²SCAN+rVV10": 0.15}]}]}